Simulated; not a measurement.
{"formula": "Na2PtH6", "space_group": "Fm-3m", "property": "point defect", "of": {"defect": "Sr on Na's site"}, "method": {"name": "HSE06 supercell at one k-point, with the atoms held where r²SCAN left them after a search in PBEsol, and corrected for its size", "program": "VASP 6.6.1, with our DFT code for the band gap and the permittivities, and pydefect 0.10.1 for the correction"}, "notes": ["Charges from +1 to −1 were calculated, in a supercell of 72 atoms whose images lie 10.3 Å apart. There, at one mean-value k-point, away from Γ, VASP relaxed eleven defect structures with PBEsol, and then, with r²SCAN, the best at each charge that the defect held. A relaxation stops, often at its first step in the second functional, once it is predicted to gain under 4 meV more in the first or 8 meV in the second, and that gain is counted. One that runs out of steps may have up to 50 meV left. The size correction (after Kumagai and Oba) uses a static permittivity of 6.6.", "Only the nearest neighbours are listed, so longer bonds may be left out.", "A shallow level's depth isn't the hybrid's own, since the model takes its mass and permittivity from the study in r²SCAN. In such a compound of Pt, HSE06's gap may be too wide as well as too narrow, and the levels' depths err with it.", "The remaining notes are on the crystal's structure and ground state.", "The gap in r²SCAN is typically 20 to 30% too narrow, by our tests.", "With spin–orbit coupling a gap in r²SCAN is usually too narrow, so it needn't be nearer the real one than the gap without."], "caution": "Some of these results are doubtful; see the notes after them.", "values": {"host_band_gap_eV": 4.61, "stable_charges": [1, 0], "transition_levels": [{"charges": "+1/0", "above_valence_band_eV": 4.48, "below_conduction_band_eV": 0.13, "kind": "shallow donor"}]}, "structure": {"cell": {"a": 7.266}, "sites": [["Na", "8c", 0.25, 0.25, 0.25], ["Pt", "4a", 0, 0, 0], ["H", "24e", 0.2251, 0, 0]], "relaxed_in": "r²SCAN", "starting_structure": "a calculated one from the Materials Project"}, "ground_state": {"method": "r²SCAN", "program": "our DFT code", "energy_above_hull_meV_per_atom": 0, "magnetic_order": "none"}, "notes_on_the_results": {"notes": ["VASP then ran HSE06 on two of the defect's structures and on the perfect cell, with the atoms held. Those are the states that were stable in r²SCAN or might become so, and the hybrid hasn't tested any other charge. The valence-band top is the perfect cell's highest level, moved by r²SCAN's step from its k-point to the true top, and the gap of 4.6 eV is HSE06's by our DFT code. These values leave out spin–orbit coupling, which narrows the ground state's gap by 0.15 eV.", "As the Fermi level rises through the gap, the defect's charge goes from +1 to 0. (+1/0) is shallow: no deeper state of its electron was found, and a hydrogen-like model with a calculated band mass of 0.42 free-electron masses binds it by roughly 0.13 eV. No negative state was found to be stable in the gap.", "Counting from the valence-band top, the study from r²SCAN's energies, in the same gap, has (+1/0) shallow, about 0.13 eV from the conduction-band bottom by a hydrogen-like model.", "At a charge of +1, it has 12 H at 2.62 Å and 4 Pt at 3.16 Å, where Na had 12 H at 2.58 Å and 4 Pt at 3.15 Å.", "This method can miss carriers that trap themselves on low-spin Co in its oxides, so it may miss one on Pt here, and a shallow level may in truth be deep. At a charge of −1 the extra electrons spread widely from each of the search's usual starting structures that settled in PBEsol, whose conduction band lies too low. So four distorted starting structures were relaxed again at a k-point where that band lies 0.58 eV higher. None gave a settled structure with those electrons localised in the gap. A DX centre isn't ruled out."], "on_the_method": {"known_error": "Twenty donors' levels were 0.13 eV from measured ones on average, but the eight deeper than 0.1 eV were 0.3 off and the worst 1.2."}}, "run_times": {"this_property": ["Our DFT code, r²SCAN single point (9 atoms, 5×5×5 k-mesh): 3 s on 4 vCPUs (Intel Xeon 6975P-C).", "Our DFT code, HSE06 single point with band energies (9 atoms, 4×4×4 k-mesh, bands at 1 k-point): 6 s on 16 vCPUs (Intel Xeon).", "Our DFT code, r²SCAN single point with band energies (9 atoms, 6×6×6 k-mesh, bands at 4 k-points): 5 s on 4 vCPUs (Intel Xeon).", "Our DFT code, r²SCAN DFPT Γ-point phonons, permittivity and Born charges with their ground state (9 atoms, 5×5×5 k-mesh, further k-points of its own for the field's response): 14 s on 4 vCPUs (Intel Xeon).", "pydefect, finite-size charge corrections, 12 runs: 2 to 3 s each on 4 vCPUs (AMD EPYC), summing to 28 s.", "Its runs, timed or not, include those on the perfect crystal, and the semilocal search for the defect's structures."]}}